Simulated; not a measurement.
{"formula": "BiSbTe3", "space_group": "P2/m", "property": "a dopant's or impurity's charge states, levels and formation energy", "of": {"defect": "B on Bi's site"}, "series": ["Guests on Bi's site in BiSbTe3 (P2/m)", "B on Bi's site in different crystals"], "results": {"r²SCAN+rVV10": {"method": {"name": "r²SCAN+rVV10 supercell at one k-point, searched from several starting structures in PBEsol, corrected for its size, and set against HSE06's band edges, with the energies of the states that are stable or nearly so from a larger supercell of 100 atoms at four k-points", "program": "VASP 6.6.1 for the supercells and the alignment of the band edges, and our DFT code for the host's permittivities, gap in HSE06 and competing phases, with our own scripts for the search, the relaxations and the size correction", "known_error": "As it's run here, against 16 measured levels of s and p elements on a site (12 in Si or Ge), this method was 0.09 eV off on average, or 7% of the gap (34% at worst), where guessing mid-gap is 31% off. That passed our mark. It gave no value for 2 more. For impurities of all sorts it missed our pass mark in Ge, since it lacked over a fifth of the levels and it often mistook the change from one guest to another: 29 levels were 24% of the gap off on average, and mostly too high. The tests of the method as it's run here weren't blind: the calculation, and our rules for which values count, were refined after results on those cases had been seen, though nothing was fitted to them. Formation energies were checked only for 8 interstitial 3d metals in Si, and were 0.43 eV (16%) from measured ones on average, and mostly too low.", "formation_energies": "They are VASP's, all raised by 0.01 eV, which is our DFT code's difference from it on single points at a charge of 0, each with its own elements. That is because VASP's PAW files here are lighter."}, "values": {"host_band_gap_in_HSE06_eV": 0.6, "stable_charges": [0], "further_charges_may_be_stable": true, "transition_levels": [], "formation_energy_with_fermi_level_at_valence_band_top_eV": {"0": 1.57}, "formation_energy_with_fermi_level_in_mid_gap_eV": 1.57, "growth_for_these_energies": {"favours_the_defect": "most", "chemical_potentials_from_elements_at_0_K_eV": {"B": 0.0, "Bi": -0.67}, "in_equilibrium_with": ["elemental B", "elemental Te", "solid Bi₂Te₃ from the Materials Project"]}}, "bader_charges": {"method": "Bader's partition of r²SCAN+rVV10's density in our DFT code, on VASP's structures and spins, in units of e. They are usually much smaller than formal charges.", "by_the_cell's_charge": {"0": {"guest": 0.0, "atom_that_it_replaces": 0.77, "nearest_neighbours": [{"element": "Te", "count": 3, "mean_charge": -0.22, "in_the_perfect_crystal": -0.4}]}}}, "second_code": {"method": "Our DFT code repeated the stable states in r²SCAN+rVV10 as single points on VASP's structures and spins, with its own PAW files and its own energies of the elements. It then searched each for a lower electronic state, with the spin free and the atoms held. The structures, the band edges, any change in a larger supercell and any hydrogen-like estimate are taken from the first calculation, so those aren't checked.", "formation_energy_from_the_elements_in_mid_gap": {"VASP_eV": 2.24, "dft_eV": 2.24, "difference_as_percent": 0.2}, "search_by_charge": {"0": "It found no state more than 0.05 eV lower."}}}, "HSE06": {"method": {"name": "HSE06 supercell at one k-point, with the atoms relaxed from where r²SCAN+rVV10 left them after a search in PBEsol, and corrected for its size, with r²SCAN+rVV10's changes of energy in a larger supercell of 100 atoms at four k-points", "program": "Our DFT code, after the semilocal runs in VASP 6.6.1, with our own scripts for the search, the relaxations and the size correction", "known_error": "As it's run here, against 18 measured levels of s and p elements on a site (13 in Si or Ge), this method was 0.08 eV off on average, or 9% of the gap (36% at worst), and mostly too high, where guessing mid-gap is 32% off. That passed our mark. For impurities of all sorts it missed our pass mark in Ge, since it lacked over a fifth of the levels and it often mistook the change from one guest to another: 30 levels were 24% of the gap off on average, and mostly too high. The tests of the method as it's run here weren't blind: the calculation, and our rules for which values count, were refined after results on those cases had been seen, though nothing was fitted to them."}, "values": {"host_band_gap_eV": 0.63, "stable_charges": [0], "further_charges_may_be_stable": true, "transition_levels": []}}, "DD-RSH-CAM": {"method": {"name": "DD-RSH-CAM supercell at one k-point, with the atoms relaxed from where r²SCAN+rVV10 left them after a search in PBEsol, and corrected for its size, with r²SCAN+rVV10's changes of energy in a larger supercell of 100 atoms at four k-points", "program": "Our DFT code, after the semilocal runs in VASP 6.6.1, with our own scripts for the search, the relaxations and the size correction", "known_error": "As it's run here, against 16 measured levels of s and p elements on a site (13 in Si or Ge), this method was 0.10 eV off on average, or 10% of the gap (42% at worst), and mostly too high, where guessing mid-gap is 31% off. That passed our mark. It gave no value for 2 more. For impurities of all sorts it missed our pass mark in Ge, since it lacked over a fifth of the levels and it often mistook the change from one guest to another: 30 levels were 23% of the gap off on average, and mostly too high. The tests of the method as it's run here weren't blind: the calculation, and our rules for which values count, were refined after results on those cases had been seen, though nothing was fitted to them."}, "values": {"host_band_gap_eV": 0.47, "stable_charges": [0], "further_charges_may_be_stable": true, "transition_levels": []}}}, "agreement": "The functionals r²SCAN+rVV10, HSE06 and DD-RSH-CAM agree that this defect stays neutral, with no donor or acceptor level. Further charges may be stable in each. These results aren't independent: the hybrids start from r²SCAN+rVV10's structures and spins, or from each other's, and try no other charge, and r²SCAN+rVV10 takes HSE06's band edges.", "formation_energy_from_the_elements_in_mid_gap": {"about": "The guest comes from its element at 0 K, and any atom that it replaces returns to its own, so no compound limits their chemical potentials. The Fermi level is in the middle of HSE06's gap, and each method has its own lowest charge there. The elements have r²SCAN's structures and magnetic orders in each method, but for weak moments and moves worth under 0.05 eV, and any change that r²SCAN found in a larger supercell is added in each. Unless it's noted otherwise, the r²SCAN and rev-vdW-DF2 values are VASP's, shifted by our DFT code's difference from it on single points in r²SCAN. The HSE06 value comes from the same code and supercells as its levels, with no dispersion forces. The rev-vdW-DF2 value comes from single points in VASP on r²SCAN's structures and spins, at each charge within 0.5 eV of the lowest in r²SCAN. HSE06's and rev-vdW-DF2's formation energies haven't been checked against measurements.", "r²SCAN+rVV10": {"program": "VASP, shifted towards our DFT code", "charge": 0, "energy_eV": 2.24}, "HSE06": {"program": "our DFT code", "charge": 0, "energy_eV": 2.14, "by_charge_with_fermi_level_at_valence_band_top_eV": {"0": 2.14}}, "rev-vdW-DF2": {"program": "VASP, shifted towards our DFT code", "charge": 0, "energy_eV": 2.27}, "agreement": {"on_the_sign": "they agree", "spread_eV": 0.13, "spread_as_percent_of_the_mean_size": 6}}, "explaining_quantities": {"about": "These are for the first supercell, and the charges that came out stable, except those whose energy is only an estimate. Each functional relaxes from the last one's structure, and stops once it's predicted to gain under 8 meV more (16 in r²SCAN, after its first step), so distances may be a few hundredths of an Å off its own minimum, or still the last one's. One k-point can split bonds that should be equal, by as much as 6% for a soft centre in a narrow gap, and so a splitting of that size doesn't show a real distortion. A guest's move off its site may be false too. Orbitals are Kohn–Sham ones at the supercell's one k-point, which misses the band edges, and count from that functional's own valence-band top with no correction for the cell's charge, so they aren't transition levels. The nearest atoms needn't all be bonded.", "host_band_edges_on_r²SCAN+rVV10's_structure_with_the_mean_potentials_aligned": {"r²SCAN+rVV10": {"valence_band_top_eV": 0.0, "conduction_band_bottom_eV": 0.44}, "HSE06": {"valence_band_top_eV": -0.16, "conduction_band_bottom_eV": 0.44}}, "host_static_permittivity_in_r²SCAN_principal_values": [27.1, 157.0, 159.9], "r²SCAN+rVV10": {"moments_and_shares": "within VASP's atomic spheres", "nearest_atoms_of_the_replaced_atom_Å": {"Te": [3.05, 3.06, 3.09, 3.22, 3.22, 3.24]}, "by_charge": {"0": {"nearest_atoms_Å": {"Te": [2.17, 2.19, 2.19, 4.09, 4.12, 4.16]}, "guest_off_its_site_Å": 1.24, "largest_move_of_a_host_atom_Å": 0.48, "the_cell's_moment_μB": 0, "highest_filled_orbital": {"eV": -0.35, "percent_on_the_guest": 2}, "lowest_empty_orbital": {"eV": 0.56, "percent_on_the_guest": 6}}}}, "HSE06": {"moments_and_shares": "Hirshfeld's and Voronoi's, in our DFT code", "nearest_atoms_of_the_replaced_atom_Å": {"Te": [3.04, 3.06, 3.08, 3.21, 3.21, 3.23]}, "by_charge": {"0": {"nearest_atoms_Å": {"Te": [2.17, 2.18, 2.19, 4.09, 4.13, 4.18]}, "guest_off_its_site_Å": 1.24, "largest_move_of_a_host_atom_Å": 0.48, "the_cell's_moment_μB": 0, "highest_filled_orbital": {"eV": -0.34, "percent_on_the_guest": 2}, "lowest_empty_orbital": {"eV": 0.88, "percent_on_the_guest": 5}}}}, "DD-RSH-CAM": {"moments_and_shares": "Hirshfeld's and Voronoi's, in our DFT code", "nearest_atoms_of_the_replaced_atom_Å": {"Te": [3.05, 3.06, 3.09, 3.22, 3.22, 3.24]}, "by_charge": {"0": {"nearest_atoms_Å": {"Te": [2.18, 2.19, 2.19, 4.09, 4.13, 4.18]}, "guest_off_its_site_Å": 1.24, "largest_move_of_a_host_atom_Å": 0.48, "the_cell's_moment_μB": 0, "highest_filled_orbital": {"eV": -0.36, "percent_on_the_guest": 2}, "lowest_empty_orbital": {"eV": 0.68, "percent_on_the_guest": 5}}}}}, "structure": {"host": {"relaxed_in": "r²SCAN+rVV10", "relaxed_by": "our DFT code", "cell": {"a": 7.526, "b": 4.339, "c": 10.692, "beta": 103.61}, "sites": [["Bi", "2m", 0.3967, 0, 0.1951], ["Sb", "2n", 0.1013, 0.5, 0.8084], ["Te", "1a", 0, 0, 0], ["Te", "1e", 0.5, 0.5, 0], ["Te", "2m", 0.2064, 0, 0.646], ["Te", "2n", 0.2771, 0.5, 0.3604]], "starting_structure": "an ordered model of a disordered alloy, made by putting other elements into a structure from the Materials Project or the Crystallography Open Database and relaxing it with the learned potential PET-OMat"}, "defect_in_r²SCAN+rVV10": {"supercell_vectors_Å": [[-7.526, 8.678, 0.004], [5.016, 4.339, 10.388], [2.51, 8.678, -10.393]], "the_16_nearest_atoms_from_the_guest_by_charge_Å": {"0": [["Te", 2.16, -0.04, 0.19], ["Te", -1.12, -1.85, 0.35], ["Te", -1.13, 1.83, 0.41], ["Te", 1.21, 2.11, -3.28], ["Te", -2.46, -0.06, -3.31], ["Te", 1.22, -2.18, -3.33], ["Te", 1.3, 2.12, 3.37], ["Te", 1.3, -2.22, 3.38], ["Te", -2.6, -0.03, 3.45], ["Bi", 0.03, 4.26, -1.26], ["Sb", 3.63, 2.2, -1.39], ["Bi", 0.08, -4.29, -1.27], ["Sb", -3.78, 2.01, -1.36], ["Sb", -3.8, -2.12, -1.38], ["Sb", 3.72, -2.33, -1.41], ["Te", -4.96, -0.06, 0.42]]}}}, "notes": {"on all the methods": ["Charges from 0 to −2 were calculated, in a supercell of 50 atoms whose images lie 11.5 Å apart. There, at one mean-value k-point, away from Γ, VASP relaxed 32 defect structures with PBEsol, and then, with r²SCAN+rVV10, the best at each charge that the defect held. A relaxation stops, often at its first step in the second functional, once it is predicted to gain under 4 meV more in the first or 8 meV in the second (16 after its first step), and that gain is counted. One that runs out of steps may have up to 50 meV left. The size correction (after Kumagai and Oba) uses a static permittivity of 27 to 160 by axis. Across a direct gap of only 0.47 eV that permittivity may be too large, and so the correction too small. It may also be unconverged. Of the structures in PBEsol, 12 began from random distortions, at a charge of 0. Where PBEsol left other forms near the best there, the lowest few were relaxed in r²SCAN+rVV10 too. That stage found no clearly lower state that is counted.", "No run was made at a positive charge, since the search stops where PBEsol shows no level of the defect's own for more holes, so such a state isn't ruled out.", "Only the nearest neighbours are listed, so longer bonds may be left out.", "Every value leaves out spin–orbit coupling, which in r²SCAN+rVV10 narrows the host's gap by 0.35 eV (78%).", "The host was relaxed with its symmetry kept. On a coarser k-mesh that both codes took, VASP's gap with the supercell's PAW files differs from our DFT code's in HSE06 by −0.069 eV (−11.4%), and in DD-RSH-CAM by −0.055 eV (−11.9%). The conduction-band bottom is set by our DFT code's gap, so depths below it from VASP's cells would change by as much against VASP's own.", "DD-RSH-CAM's share of exact exchange comes from the electronic permittivity in r²SCAN, and wasn't made self-consistent. Fitted to the screening in the random-phase approximation on r²SCAN's bands, its inverse range is 1.17 Å⁻¹.", "Spin–orbit coupling closes the host's gap in r²SCAN, or nearly does, and may invert its bands, so that gap's change may understate how far the edges move.", "The search can still miss a lower structure. In 91 settled defects of a random sample, twelve further random starting structures at each charge that they held lowered the least energy at some Fermi level by over 0.1 eV in 11, in r²SCAN's first supercell. The median of those falls was 0.4 eV (17% of the gap), and the largest 1.9 eV. Counting unstable charges too, 27 of 424 states fell by over 0.1 eV. This record's values include no such further random structures.", "To scale any error here, 0.1 eV is 17% of this crystal's gap in HSE06. The tests and other runs of ours that the methods' notes cite mostly used earlier builds of the programs."], "on r²SCAN+rVV10": ["Aligned by the mean electrostatic potential, HSE06's valence-band top lies 0.16 eV below r²SCAN+rVV10's, and its conduction-band bottom 0.01 eV above r²SCAN+rVV10's, whose gap is 0.44 eV with the supercell's settings. Unless it is said below, a deep level stays put while those edges move, so its depth changes by that edge's shift.", "With r²SCAN+rVV10, VASP also relaxed the states that are stable or nearly so in a larger supercell, of 100 atoms whose images lie 15.1 Å apart, and corrected them likewise. That changed their energies by +0.06 eV at 0. In that cell they and the perfect crystal were last relaxed with four k-points in place of one, which by itself changed their energies by up to 0.01 eV. The results include those changes, while the structures are the first cell's. Any other charge takes the change of the nearest one that was repeated. Counting from the valence-band top, the first cell alone gave no level in the gap.", "The defect is neutral at every Fermi level, with no level in the gap.", "At a charge of 0, it has 3 Te at 2.19 Å, where Bi had 6 Te at 3.06 to 3.23 Å (of which 3 Te are now 4.09 to 4.16 Å away), and lies 1.2 Å off the site.", "These energies put the crystal 2 meV per atom above its competing phases of other formulas, which is within the functional's error, so it is taken as level with them, which narrows the chemical potentials' range or fixes them.", "The chemical potentials rest on energies at 0 K in r²SCAN+rVV10, by our DFT code, of the elements, the host and any competing phases, each relaxed within its symmetry and searched for lower magnetic states in small cells. Those phases were picked from lists of known and predicted crystals by earlier calculations and learned potentials' estimates, so one may have been missed. Unmeasured cells that seem to be only the host with a little of the guest weren't counted."], "on HSE06": ["Our DFT code then relaxed the perfect cell and one of the defect's structures in HSE06, on the same lattice but without dispersion forces. The perfect cell's atoms moved by up to 0.05 Å, which gained 0.05 eV, and the defect's structures were given the same moves beforehand. The valence-band top and the gap of 0.63 eV are HSE06's by our DFT code for the crystal's own cell, whose atoms were relaxed likewise, but on a k-mesh and with its symmetry kept. That widened the gap by 0.03 eV.", "At each structure's end our DFT code searched for a lower electronic state, with the net spin free. The atoms were held in that search, so it can miss a state that is lower only once they have moved. For the states that count it found none more than 0.03 eV lower.", "With r²SCAN+rVV10, VASP also relaxed the states that are stable or nearly so in a larger supercell, of 100 atoms whose images lie 15.1 Å apart, and corrected them likewise. That changed their energies by +0.06 eV at 0. In that cell they and the perfect crystal were last relaxed with four k-points in place of one, which by itself changed their energies by up to 0.01 eV. HSE06 wasn't run in that cell, and its energies at those charges are given the same changes. Any other charge takes the change of the nearest one that was repeated.", "The defect is neutral at every Fermi level, with no level found in the gap. No positive state was found to be stable in the gap. No negative state was found to be stable in the gap.", "Counting from the valence-band top, the study from r²SCAN+rVV10's energies, in HSE06's gap of 0.60 eV on r²SCAN's structure, has no level in the gap.", "At a charge of 0, it has 3 Te at 2.18 Å, where Bi had 6 Te at 3.06 to 3.22 Å (of which 3 Te are now 4.09 to 4.18 Å away), and lies 1.2 Å off the site.", "The defect's own relaxation in HSE06 gained 0.05 eV at 0."], "on DD-RSH-CAM": ["Our DFT code then relaxed the perfect cell and one of the defect's structures in DD-RSH-CAM, on the same lattice but without dispersion forces. The perfect cell's atoms moved by up to 0.02 Å, which gained 0.00 eV, and the defect's structures were given the same moves beforehand. The valence-band top and the gap of 0.47 eV are DD-RSH-CAM's by our DFT code for the crystal's own cell, whose atoms were relaxed likewise, but on a k-mesh and with its symmetry kept. That widened the gap by 0.01 eV. DD-RSH-CAM's share of exact exchange falls from 100% at short range to 3% at long range, which is the inverse of the crystal's electronic permittivity, and is half way between at 0.4 Å.", "At each structure's end our DFT code searched for a lower electronic state, with the net spin free. The atoms were held in that search, so it can miss a state that is lower only once they have moved. For the states that count it found none more than 0.03 eV lower.", "With r²SCAN+rVV10, VASP also relaxed the states that are stable or nearly so in a larger supercell, of 100 atoms whose images lie 15.1 Å apart, and corrected them likewise. That changed their energies by +0.06 eV at 0. In that cell they and the perfect crystal were last relaxed with four k-points in place of one, which by itself changed their energies by up to 0.01 eV. DD-RSH-CAM wasn't run in that cell, and its energies at those charges are given the same changes. Any other charge takes the change of the nearest one that was repeated.", "The defect is neutral at every Fermi level, with no level found in the gap. No positive state was found to be stable in the gap. No negative state was found to be stable in the gap.", "Counting from the valence-band top, the study from r²SCAN+rVV10's energies, in HSE06's gap of 0.6 eV, has no level in the gap.", "At a charge of 0, it has 3 Te at 2.19 Å, where Bi had 6 Te at 3.06 to 3.23 Å (of which 3 Te are now 4.09 to 4.18 Å away), and lies 1.2 Å off the site.", "The defect's own relaxation in DD-RSH-CAM gained 0.02 eV at 0."]}, "run_times": ["HSE06 single point, with a search for lower states, in our DFT code (50 atoms): 666 s on 8 vCPUs (Intel Xeon).", "HSE06 relaxation, with a search for lower states, in our DFT code, 2 runs (50 atoms): 565 to 781 s each on 8 vCPUs (Intel Xeon).", "HSE06 band edges of the host in our DFT code (10 atoms): 12 s on 16 vCPUs (AMD EPYC).", "HSE06 relaxation of the host's own cell in our DFT code (10 atoms): 47 s on 8 vCPUs (AMD EPYC).", "HSE06 band edges of the host in our DFT code (10 atoms): 24 s on 8 vCPUs (AMD EPYC).", "DD-RSH-CAM single point, with a search for lower states, in our DFT code (50 atoms): 323 s on 8 vCPUs (Intel Xeon).", "DD-RSH-CAM relaxation, with a search for lower states, in our DFT code, 2 runs (50 atoms): 202 to 731 s each on 8 vCPUs (AMD EPYC, Intel Xeon).", "DD-RSH-CAM band edges of the host in our DFT code (10 atoms): 14 s on 16 vCPUs (AMD EPYC).", "DD-RSH-CAM relaxation of the host's own cell in our DFT code (10 atoms): 58 s on 8 vCPUs (AMD EPYC).", "DD-RSH-CAM band edges of the host in our DFT code (10 atoms): 74 s on 8 vCPUs (Intel Xeon).", "HSE06 single point of a reference in our DFT code, 2 runs (2 to 12 atoms): 16 to 18 s each on 8 vCPUs (AMD EPYC).", "r²SCAN+rVV10 single point, with a search for lower states, in our DFT code, 2 runs (50 atoms): 50 to 120 s each on 8 vCPUs (AMD EPYC, Intel Xeon).", "r²SCAN+rVV10 single point of a reference in our DFT code, 2 runs (2 to 12 atoms): 3 to 6 s each on 8 vCPUs (AMD EPYC, Intel Xeon)."]}